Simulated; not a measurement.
{"series": "Atoms on a site of Ga, in monolayer GaS", "what_changes": "what is put in", "about": "These values are gathered from the members' own records, and the series may have further members that aren't given here. A pair of members is compared in the methods that have both. The methods disagree on it if two put it in opposite orders, each by more than any stated margin, and it's otherwise too close to tell if one is within that margin. Signs are counted likewise. A percentage is null where the mean size is within the margin. Agreement between methods doesn't show that they're right.", "quantities": [{"quantity": "the neutral defect's formation energy, with every element from its own phase, in eV", "methods_and_checks": ["Plane-wave DFT, of single defects or pairs in free-standing monolayers, in cells of 72 to 252 sites at Γ, with no spin–orbit coupling. Each charge's lowest shape and spin was searched for, and charged cells are corrected to a lone defect. HSE06, r²SCAN+rVV10 and rev-vdW-DF2 are relaxed on their own lattices. The screened hybrid, whose exact exchange follows the sheet's screening, is a single point on HSE06's structure. X_Y is X on a site of Y, v a vacancy, ad an adatom and i an interstitial. The levels missed their lab check, by about 15% of the gap against 12 that were measured on substrates, and ordered those no better than chance. HSE06's type of doping was right in 24 of 26 cases. No formation energy was checked against a measurement."], "members": [{"member": "v_Ga", "HSE06": 3.58, "r²SCAN+rVV10": 3.46, "rev-vdW-DF2": 3.11}, {"member": "Be_Ga", "HSE06": 0.75, "r²SCAN+rVV10": 0.67, "rev-vdW-DF2": 0.56}, {"member": "B_Ga", "HSE06": 1.42, "r²SCAN+rVV10": 1.35, "rev-vdW-DF2": 1.2}, {"member": "C_Ga", "HSE06": 4.81, "r²SCAN+rVV10": 4.67, "rev-vdW-DF2": 4.49}, {"member": "Na_Ga", "note": "At the charge 0 the same atoms were 0.7 eV lower as another defect, in HSE06, which isn't counted.", "HSE06": 1.26, "r²SCAN+rVV10": 1.25, "rev-vdW-DF2": 1.11}, {"member": "Mg_Ga", "HSE06": 0.22, "r²SCAN+rVV10": 0.16, "rev-vdW-DF2": 0.09}, {"member": "Al_Ga", "HSE06": -0.55, "r²SCAN+rVV10": -0.56, "rev-vdW-DF2": -0.64}, {"member": "Si_Ga", "HSE06": 2.12, "r²SCAN+rVV10": 2.03, "rev-vdW-DF2": 1.86}, {"member": "P_Ga", "HSE06": 2.65, "r²SCAN+rVV10": 2.68, "rev-vdW-DF2": 2.43}, {"member": "S_Ga", "HSE06": 3.39, "r²SCAN+rVV10": 3.33, "rev-vdW-DF2": 3.06}, {"member": "Ti_Ga", "HSE06": -0.04, "r²SCAN+rVV10": 0.26, "rev-vdW-DF2": 0.37}, {"member": "V_Ga", "note": "Its reservoir is a metal that HSE06 suits poorly.", "HSE06": 0.09, "r²SCAN+rVV10": 0.76, "rev-vdW-DF2": 1.17}, {"member": "Cu_Ga", "note": "At the charge 0, r²SCAN+rVV10 has another shape or spin than HSE06, and rev-vdW-DF2 starts from that.", "HSE06": 1.84, "r²SCAN+rVV10": 1.89, "rev-vdW-DF2": 1.7}, {"member": "Zn_Ga", "HSE06": 1.03, "r²SCAN+rVV10": 1.01, "rev-vdW-DF2": 0.93}, {"member": "Ge_Ga", "HSE06": 2.26, "r²SCAN+rVV10": 2.2, "rev-vdW-DF2": 1.87}, {"member": "As_Ga", "HSE06": 2.76, "r²SCAN+rVV10": 2.81, "rev-vdW-DF2": 2.49}, {"member": "Nb_Ga", "HSE06": 1.64, "r²SCAN+rVV10": 1.79, "rev-vdW-DF2": 1.97}, {"member": "Mo_Ga", "HSE06": 2.77, "r²SCAN+rVV10": 2.95, "rev-vdW-DF2": 3.13}, {"member": "Rh_Ga", "note": "Its reservoir is a metal that HSE06 suits poorly.", "HSE06": 1.93, "r²SCAN+rVV10": 2.38, "rev-vdW-DF2": 2.39}, {"member": "Ag_Ga", "note": "At the charge 0, r²SCAN+rVV10 has another shape or spin than HSE06, and rev-vdW-DF2 starts from that.", "HSE06": 2.37, "r²SCAN+rVV10": 2.54, "rev-vdW-DF2": 2.27}, {"member": "Cd_Ga", "HSE06": 1.51, "r²SCAN+rVV10": 1.48, "rev-vdW-DF2": 1.39}, {"member": "In_Ga", "HSE06": 0.38, "r²SCAN+rVV10": 0.31, "rev-vdW-DF2": 0.4}, {"member": "Sn_Ga", "HSE06": 2.16, "r²SCAN+rVV10": 2.06, "rev-vdW-DF2": 1.82}, {"member": "Sb_Ga", "HSE06": 2.92, "r²SCAN+rVV10": 2.96, "rev-vdW-DF2": 2.6}, {"member": "Ta_Ga", "HSE06": 2.29, "r²SCAN+rVV10": 2.39, "rev-vdW-DF2": 2.41}, {"member": "W_Ga", "HSE06": 3.79, "r²SCAN+rVV10": 3.89, "rev-vdW-DF2": 3.86}, {"member": "Re_Ga", "note": "Its reservoir is a metal that HSE06 suits poorly.", "HSE06": 3.83, "r²SCAN+rVV10": 3.98, "rev-vdW-DF2": 3.79}, {"member": "Pb_Ga", "HSE06": 2.39, "r²SCAN+rVV10": 2.31, "rev-vdW-DF2": 2.11}, {"member": "Bi_Ga", "HSE06": 2.71, "r²SCAN+rVV10": 2.73, "rev-vdW-DF2": 2.3}], "agreement": {"margin": 0.1, "all methods": {"on_each_member's_sign": {"agree": 26, "disagree": 0, "too_close_to_tell": 3}, "on_each_pair's_order": {"agree": 361, "disagree": 16, "too_close_to_tell": 29}}, "r²SCAN+rVV10 against HSE06": {"on_each_member's_sign": {"agree": 27, "disagree": 0, "too_close_to_tell": 2}, "on_each_pair's_order": {"agree": 380, "disagree": 5, "too_close_to_tell": 21}, "mean_difference": 0.0503, "mean_absolute_difference_as_percent_of_the_mean_size": 5.8, "mean_absolute_difference_in_changes_between_members_as_percent_of_their_mean_size": 12.1}, "rev-vdW-DF2 against HSE06": {"on_each_member's_sign": {"agree": 26, "disagree": 0, "too_close_to_tell": 3}, "on_each_pair's_order": {"agree": 361, "disagree": 15, "too_close_to_tell": 30}, "mean_difference": -0.0703, "mean_absolute_difference_as_percent_of_the_mean_size": 13.0, "mean_absolute_difference_in_changes_between_members_as_percent_of_their_mean_size": 23.1}}}, {"quantity": "the (+1/0) level, in eV above the middle of each method's own gap", "methods_and_checks": ["Plane-wave DFT, of single defects or pairs in free-standing monolayers, in cells of 72 to 252 sites at Γ, with no spin–orbit coupling. Each charge's lowest shape and spin was searched for, and charged cells are corrected to a lone defect. HSE06, r²SCAN+rVV10 and rev-vdW-DF2 are relaxed on their own lattices. The screened hybrid, whose exact exchange follows the sheet's screening, is a single point on HSE06's structure. X_Y is X on a site of Y, v a vacancy, ad an adatom and i an interstitial. The levels missed their lab check, by about 15% of the gap against 12 that were measured on substrates, and ordered those no better than chance. HSE06's type of doping was right in 24 of 26 cases. No formation energy was checked against a measurement."], "members": [{"member": "v_Ga", "note": "HSE06's gap is 3.24 eV. In HSE06 the charge 0 is never the lowest (negative U).", "HSE06": -0.57, "screened hybrid": -0.74, "r²SCAN+rVV10": -0.88, "rev-vdW-DF2": -0.82}, {"member": "Be_Ga", "note": "HSE06's gap is 3.24 eV.", "HSE06": -0.58, "screened hybrid": -0.7, "r²SCAN+rVV10": -0.84, "rev-vdW-DF2": -0.76}, {"member": "B_Ga", "note": "HSE06's gap is 3.24 eV.", "HSE06": -1.67, "screened hybrid": -1.68, "r²SCAN+rVV10": -1.62, "rev-vdW-DF2": -1.47}, {"member": "C_Ga", "note": "HSE06's gap is 3.24 eV.", "HSE06": -0.3, "screened hybrid": -0.5, "r²SCAN+rVV10": -0.47, "rev-vdW-DF2": -0.24}, {"member": "Na_Ga", "note": "HSE06's gap is 3.24 eV. In HSE06 and the screened hybrid the perfect sheet's own level for trapped holes is deeper than this one or within 0.2 eV of it, so in this step the defect holds them little better, if at all. At the charge 0 the same atoms were 0.7 eV lower as another defect, in HSE06, which isn't counted.", "HSE06": -1.87, "screened hybrid": -1.88, "r²SCAN+rVV10": -1.73}, {"member": "Mg_Ga", "note": "HSE06's gap is 3.24 eV.", "HSE06": -0.76, "screened hybrid": -0.89, "r²SCAN+rVV10": -1.04, "rev-vdW-DF2": -0.9}, {"member": "Al_Ga", "note": "HSE06's gap is 3.24 eV. In HSE06 and the screened hybrid the perfect sheet's own level for trapped holes is deeper than this one or within 0.2 eV of it, so in this step the defect holds them little better, if at all.", "HSE06": -1.79, "screened hybrid": -1.78, "r²SCAN+rVV10": -1.75}, {"member": "Si_Ga", "note": "HSE06's gap is 3.24 eV.", "HSE06": 0.85, "screened hybrid": 0.83, "r²SCAN+rVV10": 0.69, "rev-vdW-DF2": 0.68}, {"member": "P_Ga", "note": "HSE06's gap is 3.24 eV.", "HSE06": -0.89, "screened hybrid": -0.89, "r²SCAN+rVV10": -0.89, "rev-vdW-DF2": -0.86}, {"member": "S_Ga", "note": "HSE06's gap is 3.24 eV.", "HSE06": -0.95, "screened hybrid": -1.07, "r²SCAN+rVV10": -1.13, "rev-vdW-DF2": -0.97}, {"member": "Ti_Ga", "note": "HSE06's gap is 3.24 eV.", "HSE06": -0.83, "screened hybrid": -0.82, "r²SCAN+rVV10": -0.64, "rev-vdW-DF2": -0.39}, {"member": "V_Ga", "note": "HSE06's gap is 3.24 eV. At the charge +1, r²SCAN+rVV10 has another shape or spin than HSE06, and rev-vdW-DF2 starts from that.", "HSE06": -1.49, "screened hybrid": -1.51, "r²SCAN+rVV10": -1.46, "rev-vdW-DF2": -1.05}, {"member": "Cu_Ga", "note": "HSE06's gap is 3.24 eV. At the charge 0, r²SCAN+rVV10 has another shape or spin than HSE06, and rev-vdW-DF2 starts from that.", "HSE06": -1.58, "screened hybrid": -1.57, "r²SCAN+rVV10": -1.72, "rev-vdW-DF2": -1.57}, {"member": "Zn_Ga", "note": "HSE06's gap is 3.24 eV.", "HSE06": -0.74, "screened hybrid": -0.9, "r²SCAN+rVV10": -1.1, "rev-vdW-DF2": -0.97}, {"member": "Ge_Ga", "note": "HSE06's gap is 3.24 eV.", "HSE06": 0.55, "screened hybrid": 0.53, "r²SCAN+rVV10": 0.41, "rev-vdW-DF2": 0.29}, {"member": "As_Ga", "note": "HSE06's gap is 3.24 eV.", "HSE06": -0.81, "screened hybrid": -0.8, "r²SCAN+rVV10": -0.83, "rev-vdW-DF2": -0.83}, {"member": "Nb_Ga", "note": "HSE06's gap is 3.24 eV.", "HSE06": -0.83, "screened hybrid": -0.91, "r²SCAN+rVV10": -0.85, "rev-vdW-DF2": -0.6}, {"member": "Mo_Ga", "note": "HSE06's gap is 3.24 eV.", "HSE06": -0.63, "screened hybrid": -0.69, "r²SCAN+rVV10": -0.58, "rev-vdW-DF2": -0.4}, {"member": "Rh_Ga", "note": "HSE06's gap is 3.24 eV.", "HSE06": -1.56, "screened hybrid": -1.64, "r²SCAN+rVV10": -1.48, "rev-vdW-DF2": -1.23}, {"member": "Ag_Ga", "note": "HSE06's gap is 3.24 eV. In HSE06 and the screened hybrid the perfect sheet's own level for trapped holes is deeper than this one or within 0.2 eV of it, so in this step the defect holds them little better, if at all. At the charge +1, r²SCAN+rVV10 has another shape or spin than HSE06, and rev-vdW-DF2 starts from that. At the charge 0, r²SCAN+rVV10 has another shape or spin than HSE06, and rev-vdW-DF2 starts from that. In HSE06 the charge +1 is never the lowest (negative U).", "HSE06": -1.86, "screened hybrid": -1.87, "r²SCAN+rVV10": -1.74}, {"member": "Cd_Ga", "note": "HSE06's gap is 3.24 eV.", "HSE06": -0.86, "screened hybrid": -1.04, "r²SCAN+rVV10": -1.25, "rev-vdW-DF2": -1.09}, {"member": "In_Ga", "note": "HSE06's gap is 3.24 eV. In HSE06 and the screened hybrid the perfect sheet's own level for trapped holes is deeper than this one or within 0.2 eV of it, so in this step the defect holds them little better, if at all.", "HSE06": -1.91, "screened hybrid": -1.92}, {"member": "Sn_Ga", "note": "HSE06's gap is 3.24 eV.", "HSE06": 0.49, "screened hybrid": 0.47, "r²SCAN+rVV10": 0.34, "rev-vdW-DF2": 0.27}, {"member": "Sb_Ga", "note": "HSE06's gap is 3.24 eV.", "HSE06": -0.62, "screened hybrid": -0.59, "r²SCAN+rVV10": -0.63, "rev-vdW-DF2": -0.68}, {"member": "Ta_Ga", "note": "HSE06's gap is 3.24 eV.", "HSE06": -0.45, "screened hybrid": -0.52, "r²SCAN+rVV10": -0.51, "rev-vdW-DF2": -0.33}, {"member": "W_Ga", "note": "HSE06's gap is 3.24 eV.", "HSE06": -0.38, "screened hybrid": -0.41, "r²SCAN+rVV10": -0.37, "rev-vdW-DF2": -0.24}, {"member": "Re_Ga", "note": "HSE06's gap is 3.24 eV.", "HSE06": -0.82, "screened hybrid": -0.82, "r²SCAN+rVV10": -0.84, "rev-vdW-DF2": -0.79}, {"member": "Pb_Ga", "note": "HSE06's gap is 3.24 eV.", "HSE06": 0.11, "screened hybrid": 0.07, "r²SCAN+rVV10": 0.0, "rev-vdW-DF2": -0.07}, {"member": "Bi_Ga", "note": "HSE06's gap is 3.24 eV.", "HSE06": -0.94, "screened hybrid": -0.96, "r²SCAN+rVV10": -0.93, "rev-vdW-DF2": -0.98}], "agreement": {"margin": 0.1, "all methods": {"on_each_member's_sign": {"agree": 28, "disagree": 0, "too_close_to_tell": 1}, "on_each_pair's_order": {"agree": 319, "disagree": 10, "too_close_to_tell": 77}}, "screened hybrid against HSE06": {"on_each_member's_sign": {"agree": 28, "disagree": 0, "too_close_to_tell": 1}, "on_each_pair's_order": {"agree": 344, "disagree": 0, "too_close_to_tell": 62}, "mean_difference": -0.0521, "mean_absolute_difference_as_percent_of_the_mean_size": 6.0, "mean_absolute_difference_in_changes_between_members_as_percent_of_their_mean_size": 8.9}, "r²SCAN+rVV10 against HSE06": {"on_each_member's_sign": {"agree": 27, "disagree": 0, "too_close_to_tell": 1}, "on_each_pair's_order": {"agree": 304, "disagree": 6, "too_close_to_tell": 68}, "mean_difference": -0.0736, "mean_absolute_difference_as_percent_of_the_mean_size": 13.6, "mean_absolute_difference_in_changes_between_members_as_percent_of_their_mean_size": 22.1}, "rev-vdW-DF2 against HSE06": {"on_each_member's_sign": {"agree": 24, "disagree": 0, "too_close_to_tell": 1}, "on_each_pair's_order": {"agree": 230, "disagree": 6, "too_close_to_tell": 64}, "mean_difference": 0.0104, "mean_absolute_difference_as_percent_of_the_mean_size": 21.0, "mean_absolute_difference_in_changes_between_members_as_percent_of_their_mean_size": 35.2}}}, {"quantity": "the (0/-1) level, in eV above the middle of each method's own gap", "methods_and_checks": ["Plane-wave DFT, of single defects or pairs in free-standing monolayers, in cells of 72 to 252 sites at Γ, with no spin–orbit coupling. Each charge's lowest shape and spin was searched for, and charged cells are corrected to a lone defect. HSE06, r²SCAN+rVV10 and rev-vdW-DF2 are relaxed on their own lattices. The screened hybrid, whose exact exchange follows the sheet's screening, is a single point on HSE06's structure. X_Y is X on a site of Y, v a vacancy, ad an adatom and i an interstitial. The levels missed their lab check, by about 15% of the gap against 12 that were measured on substrates, and ordered those no better than chance. HSE06's type of doping was right in 24 of 26 cases. No formation energy was checked against a measurement."], "members": [{"member": "v_Ga", "note": "HSE06's gap is 3.24 eV. In HSE06 the charge 0 is never the lowest (negative U).", "HSE06": -0.7, "screened hybrid": -0.7, "r²SCAN+rVV10": -0.68, "rev-vdW-DF2": -0.53}, {"member": "Be_Ga", "note": "HSE06's gap is 3.24 eV.", "HSE06": -0.18, "screened hybrid": -0.15, "r²SCAN+rVV10": -0.24, "rev-vdW-DF2": -0.24}, {"member": "B_Ga", "note": "HSE06's gap is 3.24 eV. At the charge -1 the carrier is lower when spread over the cell in HSE06 and r²SCAN+rVV10, where a higher state that holds it is counted.", "HSE06": 1.98, "screened hybrid": 1.88, "r²SCAN+rVV10": 1.84, "rev-vdW-DF2": 1.9}, {"member": "C_Ga", "note": "HSE06's gap is 3.24 eV.", "HSE06": 0.51, "screened hybrid": 0.56, "r²SCAN+rVV10": 0.47, "rev-vdW-DF2": 0.42}, {"member": "Na_Ga", "note": "HSE06's gap is 3.24 eV. At the charge 0 the same atoms were 0.7 eV lower as another defect, in HSE06, which isn't counted.", "HSE06": 0.39, "screened hybrid": 0.3, "r²SCAN+rVV10": 0.24, "rev-vdW-DF2": 0.34}, {"member": "Mg_Ga", "note": "HSE06's gap is 3.24 eV.", "HSE06": -0.21, "screened hybrid": -0.19, "r²SCAN+rVV10": -0.29, "rev-vdW-DF2": -0.31}, {"member": "Al_Ga", "note": "HSE06's gap is 3.24 eV.", "HSE06": 1.94, "screened hybrid": 2.02}, {"member": "Si_Ga", "note": "HSE06's gap is 3.24 eV.", "HSE06": 1.0, "screened hybrid": 1.0, "r²SCAN+rVV10": 1.0, "rev-vdW-DF2": 0.92}, {"member": "P_Ga", "note": "HSE06's gap is 3.24 eV.", "HSE06": 1.26, "screened hybrid": 1.19, "r²SCAN+rVV10": 1.09, "rev-vdW-DF2": 1.11}, {"member": "S_Ga", "note": "HSE06's gap is 3.24 eV.", "HSE06": -0.43, "screened hybrid": -0.41, "r²SCAN+rVV10": -0.45, "rev-vdW-DF2": -0.4}, {"member": "Ti_Ga", "note": "HSE06's gap is 3.24 eV.", "HSE06": 0.8, "screened hybrid": 0.75, "r²SCAN+rVV10": 0.8, "rev-vdW-DF2": 0.9}, {"member": "V_Ga", "note": "HSE06's gap is 3.24 eV.", "HSE06": 0.64, "screened hybrid": 0.6, "r²SCAN+rVV10": 0.7, "rev-vdW-DF2": 0.8}, {"member": "Cu_Ga", "note": "HSE06's gap is 3.24 eV. At the charge 0, r²SCAN+rVV10 has another shape or spin than HSE06, and rev-vdW-DF2 starts from that.", "HSE06": 0.12, "screened hybrid": -0.07, "r²SCAN+rVV10": 0.04, "rev-vdW-DF2": 0.12}, {"member": "Zn_Ga", "note": "HSE06's gap is 3.24 eV.", "HSE06": -0.35, "screened hybrid": -0.33, "r²SCAN+rVV10": -0.4, "rev-vdW-DF2": -0.35}, {"member": "Ge_Ga", "note": "HSE06's gap is 3.24 eV.", "HSE06": 0.88, "screened hybrid": 0.87, "r²SCAN+rVV10": 0.83, "rev-vdW-DF2": 0.84}, {"member": "As_Ga", "note": "HSE06's gap is 3.24 eV.", "HSE06": 0.99, "screened hybrid": 0.93, "r²SCAN+rVV10": 0.85, "rev-vdW-DF2": 0.91}, {"member": "Nb_Ga", "note": "HSE06's gap is 3.24 eV.", "HSE06": 1.12, "screened hybrid": 1.13, "r²SCAN+rVV10": 1.07, "rev-vdW-DF2": 1.05}, {"member": "Mo_Ga", "note": "HSE06's gap is 3.24 eV.", "HSE06": 0.68, "screened hybrid": 0.68, "r²SCAN+rVV10": 0.7, "rev-vdW-DF2": 0.79}, {"member": "Rh_Ga", "note": "HSE06's gap is 3.24 eV.", "HSE06": 0.25, "screened hybrid": 0.25, "r²SCAN+rVV10": 0.23, "rev-vdW-DF2": 0.2}, {"member": "Ag_Ga", "note": "HSE06's gap is 3.24 eV. At the charge 0, r²SCAN+rVV10 has another shape or spin than HSE06, and rev-vdW-DF2 starts from that.", "HSE06": 0.1, "screened hybrid": -0.06, "r²SCAN+rVV10": -0.08, "rev-vdW-DF2": 0.03}, {"member": "Cd_Ga", "note": "HSE06's gap is 3.24 eV.", "HSE06": -0.39, "screened hybrid": -0.38, "r²SCAN+rVV10": -0.45, "rev-vdW-DF2": -0.4}, {"member": "In_Ga", "note": "HSE06's gap is 3.24 eV. At the charge -1 the carrier is lower when spread over the cell in r²SCAN+rVV10, where a higher state that holds it is counted.", "HSE06": 1.93, "screened hybrid": 1.97, "r²SCAN+rVV10": 1.79}, {"member": "Sn_Ga", "note": "HSE06's gap is 3.24 eV. At the charge -1, r²SCAN+rVV10 has another shape or spin than HSE06, and rev-vdW-DF2 starts from that.", "HSE06": 1.03, "screened hybrid": 1.1, "r²SCAN+rVV10": 0.98, "rev-vdW-DF2": 0.8}, {"member": "Sb_Ga", "note": "HSE06's gap is 3.24 eV.", "HSE06": 1.0, "screened hybrid": 0.97, "r²SCAN+rVV10": 0.87, "rev-vdW-DF2": 0.92}, {"member": "Ta_Ga", "note": "HSE06's gap is 3.24 eV.", "HSE06": 1.18, "screened hybrid": 1.29, "r²SCAN+rVV10": 1.05, "rev-vdW-DF2": 0.76}, {"member": "W_Ga", "note": "HSE06's gap is 3.24 eV. At the charge -1, r²SCAN+rVV10 has another shape or spin than HSE06, and rev-vdW-DF2 starts from that.", "HSE06": 0.88, "screened hybrid": 0.89, "r²SCAN+rVV10": 0.8, "rev-vdW-DF2": 0.53}, {"member": "Re_Ga", "note": "HSE06's gap is 3.24 eV. At the charge -1, r²SCAN+rVV10 has another shape or spin than HSE06, and rev-vdW-DF2 starts from that.", "HSE06": 0.86, "screened hybrid": 0.78, "r²SCAN+rVV10": 0.8, "rev-vdW-DF2": 0.83}, {"member": "Pb_Ga", "note": "HSE06's gap is 3.24 eV.", "HSE06": 0.63, "screened hybrid": 0.66, "r²SCAN+rVV10": 0.68, "rev-vdW-DF2": 0.5}, {"member": "Bi_Ga", "note": "HSE06's gap is 3.24 eV. At the charge -1, r²SCAN+rVV10 has another shape or spin than HSE06, and rev-vdW-DF2 starts from that.", "HSE06": 1.25, "screened hybrid": 1.24, "r²SCAN+rVV10": 1.13, "rev-vdW-DF2": 1.18}], "agreement": {"margin": 0.1, "all methods": {"on_each_member's_sign": {"agree": 27, "disagree": 0, "too_close_to_tell": 2}, "on_each_pair's_order": {"agree": 328, "disagree": 11, "too_close_to_tell": 67}}, "screened hybrid against HSE06": {"on_each_member's_sign": {"agree": 27, "disagree": 0, "too_close_to_tell": 2}, "on_each_pair's_order": {"agree": 364, "disagree": 0, "too_close_to_tell": 42}, "mean_difference": -0.0134, "mean_absolute_difference_as_percent_of_the_mean_size": 5.9, "mean_absolute_difference_in_changes_between_members_as_percent_of_their_mean_size": 9.0}, "r²SCAN+rVV10 against HSE06": {"on_each_member's_sign": {"agree": 26, "disagree": 0, "too_close_to_tell": 2}, "on_each_pair's_order": {"agree": 331, "disagree": 0, "too_close_to_tell": 47}, "mean_difference": -0.0661, "mean_absolute_difference_as_percent_of_the_mean_size": 9.9, "mean_absolute_difference_in_changes_between_members_as_percent_of_their_mean_size": 9.8}, "rev-vdW-DF2 against HSE06": {"on_each_member's_sign": {"agree": 26, "disagree": 0, "too_close_to_tell": 1}, "on_each_pair's_order": {"agree": 288, "disagree": 6, "too_close_to_tell": 57}, "mean_difference": -0.0619, "mean_absolute_difference_as_percent_of_the_mean_size": 14.2, "mean_absolute_difference_in_changes_between_members_as_percent_of_their_mean_size": 18.5}}}]}